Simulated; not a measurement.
{"material": "amorphous SiO₂/largely crystalline HfO₂ with an oxide layer of 75% Ag and 25% B", "family": "dipole layers between amorphous silica and largely crystalline hafnia", "design": {"dopant": "B", "codopant": "Ag", "share": 75}, "added_cations_1e14_per_cm2": {"Ag": 5.44, "B": 1.81}, "method": "Learned potentials made this structure. NEP89 quenched the two films, and PET-MAD relaxed them, and then, with every mass set to 25 u, melted the middle of the stack at 5000 K, held it at 3200 K for 4.5 ps, cooled it to 1400 K in 9 ps and then to 100 K, and relaxed it. r²SCAN at 500 eV (PAW, Γ point, dipole correction) then relaxed it for up to 12 steps, towards 0.12 eV/Å. Atoms tagged 0 stayed where the potentials put them, and those tagged 2 moved as one body. The undoped stacks' and crystalline oxides' values were calculated beforehand in the DFT code, with the same PAW files. A threshold shift is the vacuum step of a blank, which is the same stack with a layer of HfO₂, less this stack's.", "check_against_measurements": "This method missed its check: for six elements, differences between mean shifts were 0.32 V off, where 0.25 was allowed and predicting no change gives 0.44. That supports a large change's direction, and not its size. The other quantities are unchecked. No measured shift was compared for Ag. No measured shift was compared for B.", "limits": "There is no silicon channel, gate metal or fixed charge, and the layer was put at the interface by hand. The potentials have no explicit long-range electrostatics. PET-MAD's energies favour large dipoles more than r²SCAN's do, so it probably exaggerates differences between layers. The slab's free faces can set its gap. The melt's height is fixed by an assumed volume for each oxide, which the added thickness mostly repeats.", "note": "This is one small glass. Its step scatters from glass to glass by 0.6 to 1.2 V, depending on the layer, so only the mean of many is a prediction. A state's shares are as the DFT code divides it among the atoms, and another division would give other shares.", "zero_of_the_shifts": "The blank only adds HfO₂ to HfO₂, which should shift nothing, yet its vacuum step lies 0.26 ± 0.05 V from that of the stack with no layer, for an unknown cause. So the zero of these shifts is unsure by about that much, and those from the blank were mostly more negative than the measured ones.", "threshold_shift_of_all_cells_V": {"mean": -0.777, "standard_error": 0.094, "cells": 124, "mean_from_the_stack_with_no_layer": -0.51}, "r2SCAN": {"vacuum_step_hafnia_less_silica_eV": -1.352, "slab_gap_eV": 2.422, "highest_filled_state_shares": {"O": 0.43, "Si": 0.01, "Hf": 0.02, "B": 0.0, "Ag": 0.53}, "lowest_empty_state_shares": {"O": 0.41, "Si": 0.04, "Hf": 0.04, "B": 0.0, "Ag": 0.51}, "threshold_shift_V": -0.651, "largest_force_left_eV_per_angstrom": 0.091, "dopants": {"Ag": {"effective_coordination_number": 3.4, "oxygen_bond_angstrom": 2.352, "share_of_its_oxygens_on_Si": 0.67, "share_of_its_oxygens_on_Hf": 0.5}, "B": {"effective_coordination_number": 2.96, "oxygen_bond_angstrom": 1.358, "share_of_its_oxygens_on_Si": 0.6, "share_of_its_oxygens_on_Hf": 0.2}}, "Si_O_Si_bridges": 41, "oxygens_on_one_Si": 14, "O_O_bonds": 0}, "structure_from_the_learned_potentials": {"cell_angstrom": [10.5, 10.5, 29.0], "elements": "O O Si O Si Si Si O O O O Si O O O O O O O Si O Si O Si O Si Si O O Si O Si O O O O O Si O O Si O Si Si O O Si O O O O Si Si O O O Si O Si O O O O O O O O Si O Si Si O Hf O O Hf O Hf O O Hf O Hf O O O O O Hf Hf O O Hf O O O O Hf O O Hf O O O O O O O Hf Hf O O O O Hf O Hf O Hf Hf O O Hf Hf Hf O O Hf O O Hf O Hf O O O O Hf O Hf O O O O O O B Ag O O Ag B Ag Ag O Ag O Ag", "tags": "01110001101101101001010101101101101111000100010111111011000110001001110122111111122221211221121121211211112212212122222112221121222221112211212111111111111111", "positions_angstrom": [[1.367, 3.552, 9.325], [0.552, 4.842, 11.354], [7.01, 4.673, 9.763], [4.216, 4.493, 12.65], [2.68, 0.043, 7.53], [1.785, 3.06, 7.828], [7.221, 2.867, 6.214], [4.856, 10.144, 16.074], [8.811, 8.896, 11.092], [1.906, 1.447, 7.762], [6.281, 9.362, 11.618], [4.981, 8.555, 12.168], [5.672, 4.278, 8.917], [0.162, 0.286, 14.908], [5.192, 7.014, 12.593], [3.459, 10.0, 8.876], [2.923, 3.307, 14.69], [0.466, 3.497, 6.903], [2.461, 7.602, 8.855], [9.796, 0.97, 16.093], [6.526, 1.433, 5.812], [0.09, 6.012, 12.329], [8.234, 2.994, 7.566], [7.6, 9.923, 10.842], [9.153, 5.465, 6.836], [5.495, 5.448, 12.449], [8.627, 2.452, 11.251], [6.089, 9.77, 7.046], [7.942, 0.994, 11.078], [5.03, 8.84, 15.092], [8.081, 5.749, 9.154], [10.422, 8.866, 11.136], [10.239, 2.371, 11.051], [5.876, 3.805, 6.426], [2.327, 1.305, 16.481], [0.362, 7.352, 11.489], [6.337, 5.3, 11.091], [1.035, 3.376, 10.927], [10.291, 7.312, 8.149], [7.688, 7.738, 7.624], [4.943, 3.433, 7.737], [8.373, 0.093, 13.503], [8.811, 6.591, 7.957], [9.366, 3.856, 6.683], [3.839, 0.305, 6.382], [3.825, 8.528, 11.024], [5.399, 0.698, 6.778], [2.207, 2.95, 11.984], [10.357, 0.959, 17.644], [6.582, 5.039, 13.613], [0.938, 6.023, 13.719], [3.139, 2.717, 16.239], [8.143, 4.631, 13.406], [5.242, 8.067, 8.836], [7.893, 3.403, 10.19], [10.177, 4.1, 17.985], [3.756, 8.474, 9.408], [8.5, 3.417, 5.294], [6.584, 8.789, 8.214], [4.331, 1.777, 13.091], [9.008, 5.769, 12.662], [1.533, 9.385, 7.233], [3.312, 3.668, 7.527], [7.314, 9.8, 9.262], [4.538, 9.31, 13.546], [0.505, 9.265, 9.626], [5.182, 1.82, 7.969], [9.737, 9.872, 13.802], [8.311, 3.167, 12.708], [3.443, 3.095, 13.108], [1.046, 8.33, 8.412], [0.273, 9.728, 12.494], [8.458, 9.739, 22.172], [4.96, 0.675, 23.699], [6.777, 9.17, 17.958], [1.461, 5.516, 18.074], [1.134, 9.599, 19.842], [8.218, 8.408, 16.181], [8.429, 9.466, 20.107], [8.359, 0.175, 16.329], [10.259, 2.939, 19.591], [10.205, 5.607, 21.89], [1.453, 4.488, 22.176], [3.208, 0.351, 21.887], [3.206, 5.599, 21.881], [8.374, 6.884, 19.696], [10.208, 0.356, 21.879], [6.477, 1.202, 18.579], [1.818, 0.349, 18.35], [6.708, 7.075, 23.272], [1.456, 0.673, 23.7], [7.647, 6.649, 16.931], [4.974, 10.38, 18.08], [1.453, 3.115, 23.65], [4.718, 2.59, 16.523], [10.268, 6.622, 17.981], [4.953, 3.117, 23.654], [8.595, 5.443, 18.252], [3.205, 3.073, 21.694], [9.301, 2.45, 15.74], [6.832, 2.996, 19.509], [8.455, 5.927, 23.706], [3.155, 9.272, 18.11], [1.519, 4.321, 19.961], [5.142, 6.842, 19.728], [1.462, 6.989, 19.739], [10.206, 8.33, 21.693], [6.707, 8.328, 21.689], [6.68, 8.004, 19.68], [10.207, 7.077, 23.278], [4.957, 5.926, 23.695], [5.031, 9.44, 19.97], [10.208, 3.08, 21.692], [8.499, 4.25, 20.068], [3.208, 7.072, 23.269], [3.207, 8.324, 21.685], [10.208, 1.823, 23.274], [6.709, 0.356, 21.882], [6.708, 1.821, 23.277], [3.152, 3.072, 19.52], [8.653, 1.757, 19.629], [8.458, 0.674, 23.7], [1.457, 9.738, 22.171], [3.207, 1.822, 23.278], [10.205, 8.041, 19.514], [4.977, 3.792, 19.955], [8.456, 8.369, 23.645], [3.33, 7.777, 19.518], [4.956, 8.367, 23.643], [8.459, 3.115, 23.647], [4.956, 4.484, 22.175], [6.708, 5.603, 21.884], [8.457, 4.49, 22.177], [6.611, 8.521, 15.054], [8.595, 4.507, 14.968], [7.104, 4.076, 17.908], [1.459, 8.367, 23.644], [4.958, 9.738, 22.171], [3.665, 1.238, 18.869], [8.345, 0.127, 18.485], [1.459, 5.926, 23.701], [1.414, 1.809, 19.672], [6.702, 3.077, 21.696], [2.604, 3.663, 17.549], [9.578, 8.476, 14.69], [9.484, 8.987, 17.835], [9.645, 3.651, 15.245], [6.082, 4.198, 15.796], [3.238, 6.361, 18.098], [1.414, 5.827, 16.015], [6.518, 1.474, 15.886], [0.932, 5.293, 14.898], [2.768, 0.305, 14.335], [6.354, 1.025, 13.267], [0.396, 4.001, 14.92], [5.25, 6.434, 17.098], [4.103, 7.631, 15.536], [1.937, 8.031, 15.316]]}, "structure_after_r2SCAN": {"cell_angstrom": [10.5, 10.5, 29.0], "elements": "O O Si O Si Si Si O O O O Si O O O O O O O Si O Si O Si O Si Si O O Si O Si O O O O O Si O O Si O Si Si O O Si O O O O Si Si O O O Si O Si O O O O O O O O Si O Si Si O Hf O O Hf O Hf O O Hf O Hf O O O O O Hf Hf O O Hf O O O O Hf O O Hf O O O O O O O Hf Hf O O O O Hf O Hf O Hf Hf O O Hf Hf Hf O O Hf O O Hf O Hf O O O O Hf O Hf O O O O O O B Ag O O Ag B Ag Ag O Ag O Ag", "tags": "01110001101101101001010101101101101111000100010111111011000110001001110122111111122221211221121121211211112212212122222112221121222221112211212111111111111111", "positions_angstrom": [[1.367, 3.552, 9.325], [0.469, 4.843, 11.284], [7.005, 4.691, 9.762], [4.218, 4.562, 12.568], [2.68, 0.043, 7.53], [1.785, 3.06, 7.828], [7.221, 2.867, 6.214], [4.893, 10.275, 15.928], [8.813, 8.921, 11.092], [1.906, 1.447, 7.762], [6.284, 9.39, 11.591], [4.982, 8.596, 12.136], [5.672, 4.278, 8.917], [0.196, 0.366, 14.796], [5.216, 7.071, 12.591], [3.459, 10.0, 8.876], [2.978, 3.391, 14.602], [0.466, 3.497, 6.903], [2.461, 7.602, 8.855], [9.814, 1.064, 15.958], [6.526, 1.433, 5.812], [0.062, 6.038, 12.247], [8.234, 2.994, 7.566], [7.608, 9.949, 10.834], [9.153, 5.465, 6.836], [5.503, 5.509, 12.417], [8.629, 2.476, 11.249], [6.089, 9.77, 7.046], [7.928, 1.031, 11.023], [5.035, 8.95, 14.986], [8.081, 5.749, 9.154], [10.422, 8.885, 11.112], [10.236, 2.359, 11.039], [5.876, 3.805, 6.426], [2.331, 1.384, 16.342], [0.359, 7.369, 11.414], [6.337, 5.367, 11.059], [1.01, 3.385, 10.911], [10.291, 7.312, 8.149], [7.688, 7.738, 7.624], [4.943, 3.433, 7.737], [8.414, 0.175, 13.393], [8.811, 6.591, 7.957], [9.366, 3.856, 6.683], [3.839, 0.305, 6.382], [3.813, 8.534, 11.014], [5.399, 0.698, 6.778], [2.195, 3.008, 11.957], [10.365, 1.085, 17.511], [6.588, 5.076, 13.576], [0.956, 6.059, 13.599], [3.169, 2.784, 16.135], [8.157, 4.7, 13.37], [5.242, 8.067, 8.836], [7.881, 3.424, 10.195], [10.204, 4.186, 17.794], [3.756, 8.474, 9.408], [8.5, 3.417, 5.294], [6.584, 8.789, 8.214], [4.352, 1.844, 12.979], [8.976, 5.846, 12.586], [1.533, 9.385, 7.233], [3.312, 3.668, 7.527], [7.314, 9.8, 9.262], [4.504, 9.406, 13.456], [0.505, 9.265, 9.626], [5.182, 1.82, 7.969], [9.77, 9.946, 13.711], [8.346, 3.226, 12.696], [3.465, 3.159, 13.027], [1.046, 8.33, 8.412], [0.32, 9.777, 12.423], [8.489, 9.833, 21.983], [4.991, 0.769, 23.51], [6.81, 9.28, 17.781], [1.491, 5.612, 17.929], [1.16, 9.689, 19.682], [8.216, 8.509, 16.039], [8.453, 9.557, 19.928], [8.379, 0.271, 16.186], [10.286, 3.024, 19.398], [10.237, 5.701, 21.701], [1.485, 4.582, 21.987], [3.239, 0.445, 21.698], [3.238, 5.692, 21.692], [8.399, 6.975, 19.523], [10.239, 0.45, 21.69], [6.506, 1.31, 18.414], [1.84, 0.442, 18.202], [6.739, 7.168, 23.083], [1.487, 0.767, 23.511], [7.644, 6.762, 16.797], [5.001, 10.502, 17.921], [1.484, 3.209, 23.461], [4.734, 2.628, 16.471], [10.29, 6.714, 17.806], [4.984, 3.211, 23.465], [8.625, 5.532, 18.072], [3.237, 3.167, 21.505], [9.312, 2.528, 15.573], [6.86, 3.1, 19.324], [8.486, 6.021, 23.517], [3.182, 9.375, 17.941], [1.538, 4.412, 19.786], [5.168, 6.944, 19.584], [1.486, 7.088, 19.566], [10.238, 8.424, 21.504], [6.738, 8.422, 21.5], [6.709, 8.091, 19.496], [10.239, 7.171, 23.089], [4.988, 6.019, 23.506], [5.069, 9.536, 19.788], [10.239, 3.174, 21.503], [8.533, 4.353, 19.875], [3.239, 7.166, 23.08], [3.238, 8.418, 21.496], [10.24, 1.917, 23.085], [6.74, 0.45, 21.693], [6.739, 1.915, 23.088], [3.185, 3.165, 19.352], [8.672, 1.858, 19.478], [8.49, 0.767, 23.511], [1.488, 9.832, 21.982], [3.239, 1.916, 23.089], [10.223, 8.131, 19.334], [5.009, 3.888, 19.777], [8.488, 8.463, 23.456], [3.354, 7.878, 19.342], [4.988, 8.46, 23.454], [8.49, 3.209, 23.458], [4.988, 4.578, 21.986], [6.739, 5.697, 21.695], [8.489, 4.584, 21.988], [6.615, 8.624, 14.902], [8.68, 4.643, 14.91], [7.149, 4.148, 17.712], [1.49, 8.461, 23.455], [4.99, 9.832, 21.982], [3.679, 1.325, 18.734], [8.365, 0.239, 18.334], [1.49, 6.02, 23.512], [1.442, 1.906, 19.514], [6.733, 3.17, 21.507], [2.613, 3.748, 17.403], [9.608, 8.55, 14.575], [9.524, 9.099, 17.67], [9.702, 3.738, 15.144], [6.001, 4.285, 15.676], [3.275, 6.446, 17.947], [1.468, 5.91, 15.878], [6.576, 1.618, 15.704], [0.983, 5.346, 14.78], [2.723, 0.367, 14.209], [6.364, 1.088, 13.132], [0.463, 4.05, 14.821], [5.313, 6.573, 16.976], [4.107, 7.745, 15.438], [1.95, 8.125, 15.216]]}, "run_times": ["melt and quench of 2 cells with the learned potential PET-MAD, 64 runs (158 atoms): 3,214 to 6,331 s each on 4 vCPUs (AMD EPYC, Intel Xeon).", "r²SCAN relaxation, 126 runs (158 atoms): 135 to 856 s each on 16 vCPUs (AMD EPYC, Intel Xeon).", "HSE06 single point, 4 runs (158 atoms): 378 to 540 s each on 16 vCPUs (AMD EPYC)."]}